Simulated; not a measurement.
{"series": "Core levels after a step on hydroxylated α-Al₂O₃(0001), with 15.3 bridging OH per nm²: TiCl₄ loses one Cl after another, the first as it arrives from the gas", "what_changes": "the number of ligands already lost", "about": "These values are gathered from the members' own records, and the series may have further members that aren't given here. A pair of members is compared in the methods that have both. The methods disagree on it if two put it in opposite orders, each by more than any stated margin, and it's otherwise too close to tell if one is within that margin. Signs are counted likewise. A percentage is null where the mean size is within the margin. Agreement between methods doesn't show that they're right.", "quantities": [{"quantity": "Ti 2p3/2 binding energy from the clean face's vacuum level, in eV", "methods_and_checks": ["Plane-wave PAW DFT in VASP 6.6.1, as the difference of total energies with and without a core hole, corrected on a surface for the hole's periodic images. Each functional takes the same structure, which r²SCAN+rVV10 in our DFT code relaxed, mostly from a learned potential's proposal. Each element's binding energies are tied to one measured line, so the functionals' agreement on their size shows little, and it's their changes between members that test them. The runs have a frozen core, and on our test molecules r²SCAN's 2p shifts of Al, Si, P and S were on average 6 to 7% larger than all-electron PySCF's, by up to 0.6 eV, and some metals' were off by as large a share or more. A small shift whose initial- and final-state parts nearly cancel can be off by a larger one. A member with unlike atoms of an element gives the sort that its note names. Unless the quantity names an element, that atom can be of another element from one member to the next, as the one that binds comes first. Outside metals each face has its own zero, its vacuum level, so a change of binding energy between faces includes that of their potentials, and spectra wouldn't show it as it stands. Members can differ in their site and coverage, and their own records have the known errors."], "members": [{"member": "0", "note": "2p3/2 of Ti in Cl3Ti, bonded to 3 Cl, and to 3 O of the surface; its own record has a doubt; its sort is unchecked against measurements. Its energy was slow to settle, probably as electrons drifted into a level that the hole pulls down, so every functional's value may include some or all of that transfer. Its values, but for PBEsol's, are from a second start, which stops sooner, with less transfer of electrons, and where a transfer is real the first may be the better.", "r²SCAN": 462.0, "HSE06": 462.19, "PBEsol": 461.54}, {"member": "1", "note": "2p3/2 of Ti in Cl2Ti, bonded to 2 Cl, and to 3 O of the surface; its own record has a doubt; its sort is unchecked against measurements. Its energy was slow to settle, probably as electrons drifted into a level that the hole pulls down, so every functional's value may include some or all of that transfer.", "r²SCAN": 461.62, "HSE06": 461.79, "PBEsol": 461.21}, {"member": "2", "note": "2p3/2 of Ti in ClTi, bonded to Cl, and to 3 O of the surface; its own record has a doubt; its sort is unchecked against measurements. Its energy was slow to settle, probably as electrons drifted into a level that the hole pulls down, so every functional's value may include some or all of that transfer.", "r²SCAN": 461.24, "HSE06": 461.37, "PBEsol": 460.86}], "agreement": {"margin": 0.1, "all methods": {"on_each_member's_sign": {"agree": 3, "disagree": 0}, "on_each_pair's_order": {"agree": 3, "disagree": 0}}, "HSE06 against r²SCAN": {"on_each_member's_sign": {"agree": 3, "disagree": 0}, "on_each_pair's_order": {"agree": 3, "disagree": 0}, "mean_difference": 0.163, "mean_absolute_difference_as_percent_of_the_mean_size": 0.0, "mean_absolute_difference_in_changes_between_members_as_percent_of_their_mean_size": 7.9}, "PBEsol against r²SCAN": {"on_each_member's_sign": {"agree": 3, "disagree": 0}, "on_each_pair's_order": {"agree": 3, "disagree": 0}, "mean_difference": -0.417, "mean_absolute_difference_as_percent_of_the_mean_size": 0.1, "mean_absolute_difference_in_changes_between_members_as_percent_of_their_mean_size": 10.5}}}, {"quantity": "Cl 2p3/2 binding energy from the clean face's vacuum level, in eV", "methods_and_checks": ["Plane-wave PAW DFT in VASP 6.6.1, as the difference of total energies with and without a core hole, corrected on a surface for the hole's periodic images. Each functional takes the same structure, which r²SCAN+rVV10 in our DFT code relaxed, mostly from a learned potential's proposal. Each element's binding energies are tied to one measured line, so the functionals' agreement on their size shows little, and it's their changes between members that test them. The runs have a frozen core, and on our test molecules r²SCAN's 2p shifts of Al, Si, P and S were on average 6 to 7% larger than all-electron PySCF's, by up to 0.6 eV, and some metals' were off by as large a share or more. A small shift whose initial- and final-state parts nearly cancel can be off by a larger one. A member with unlike atoms of an element gives the sort that its note names. Unless the quantity names an element, that atom can be of another element from one member to the next, as the one that binds comes first. Outside metals each face has its own zero, its vacuum level, so a change of binding energy between faces includes that of their potentials, and spectra wouldn't show it as it stands. Members can differ in their site and coverage, and their own records have the known errors."], "members": [{"member": "0", "note": "2p3/2 of Cl in Cl3Ti, bonded to Ti; the mean of 1 at 202.03 and 2 at 202.61 in r²SCAN; its sort is unchecked against measurements", "r²SCAN": 202.42, "HSE06": 202.44, "PBEsol": 202.45}, {"member": "1", "note": "2p3/2 of Cl in Cl2Ti, bonded to Ti; its own record has a doubt; its sort is unchecked against measurements", "r²SCAN": 202.32, "HSE06": 202.35, "PBEsol": 202.36}, {"member": "2", "note": "2p3/2 of Cl in ClTi, bonded to Ti; its sort is unchecked against measurements", "r²SCAN": 202.94, "HSE06": 203.0, "PBEsol": 202.91}], "agreement": {"margin": 0.1, "all methods": {"on_each_member's_sign": {"agree": 3, "disagree": 0}, "on_each_pair's_order": {"agree": 2, "disagree": 0, "too_close_to_tell": 1}}, "HSE06 against r²SCAN": {"on_each_member's_sign": {"agree": 3, "disagree": 0}, "on_each_pair's_order": {"agree": 2, "disagree": 0, "too_close_to_tell": 1}, "mean_difference": 0.0367, "mean_absolute_difference_as_percent_of_the_mean_size": 0.0, "mean_absolute_difference_in_changes_between_members_as_percent_of_their_mean_size": 6.5}, "PBEsol against r²SCAN": {"on_each_member's_sign": {"agree": 3, "disagree": 0}, "on_each_pair's_order": {"agree": 2, "disagree": 0, "too_close_to_tell": 1}, "mean_difference": 0.0133, "mean_absolute_difference_as_percent_of_the_mean_size": 0.0, "mean_absolute_difference_in_changes_between_members_as_percent_of_their_mean_size": 11.3}}}, {"quantity": "shift from the substrate's own line, of a surface atom that the species has changed, in eV", "methods_and_checks": ["Plane-wave PAW DFT in VASP 6.6.1, as the difference of total energies with and without a core hole, corrected on a surface for the hole's periodic images. Each functional takes the same structure, which r²SCAN+rVV10 in our DFT code relaxed, mostly from a learned potential's proposal. Each element's binding energies are tied to one measured line, so the functionals' agreement on their size shows little, and it's their changes between members that test them. The runs have a frozen core, and on our test molecules r²SCAN's 2p shifts of Al, Si, P and S were on average 6 to 7% larger than all-electron PySCF's, by up to 0.6 eV, and some metals' were off by as large a share or more. A small shift whose initial- and final-state parts nearly cancel can be off by a larger one. A member with unlike atoms of an element gives the sort that its note names. Unless the quantity names an element, that atom can be of another element from one member to the next, as the one that binds comes first. Outside metals each face has its own zero, its vacuum level, so a change of binding energy between faces includes that of their potentials, and spectra wouldn't show it as it stands. Members can differ in their site and coverage, and their own records have the known errors."], "members": [{"member": "0", "note": "1s of surface O bonded to 2 Al, and to Ti of the species; its sort is unchecked against measurements", "r²SCAN": 0.0, "HSE06": 0.05, "PBEsol": 0.0}, {"member": "1", "note": "1s of surface O bonded to 2 Al, and to Ti of the species; its own record has a doubt; its sort is unchecked against measurements", "r²SCAN": 0.08, "HSE06": 0.13, "PBEsol": 0.08}, {"member": "2", "note": "1s of surface O bonded to 2 Al, and to Ti of the species; its sort is unchecked against measurements", "r²SCAN": 0.22, "HSE06": 0.28, "PBEsol": 0.21}], "agreement": {"margin": 0.1, "all methods": {"on_each_member's_sign": {"agree": 1, "disagree": 0, "too_close_to_tell": 2}, "on_each_pair's_order": {"agree": 2, "disagree": 0, "too_close_to_tell": 1}}, "HSE06 against r²SCAN": {"on_each_member's_sign": {"agree": 1, "disagree": 0, "too_close_to_tell": 2}, "on_each_pair's_order": {"agree": 2, "disagree": 0, "too_close_to_tell": 1}, "mean_difference": 0.0533, "mean_absolute_difference_as_percent_of_the_mean_size": null, "mean_absolute_difference_in_changes_between_members_as_percent_of_their_mean_size": 4.5}, "PBEsol against r²SCAN": {"on_each_member's_sign": {"agree": 1, "disagree": 0, "too_close_to_tell": 2}, "on_each_pair's_order": {"agree": 2, "disagree": 0, "too_close_to_tell": 1}, "mean_difference": -0.00333, "mean_absolute_difference_as_percent_of_the_mean_size": null, "mean_absolute_difference_in_changes_between_members_as_percent_of_their_mean_size": 4.5}}}]}